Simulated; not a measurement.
{"formula": "RbAcPtO3", "space_group": "C2/m", "property": "spin–orbit splittings at the band edges", "method": {"name": "r²SCAN with spin–orbit coupling", "program": "dft", "known_error": "In our tests on 11 semiconductors with no atom heavier than tellurium, r²SCAN's split-off energies were typically 5% under the measured ones (in Carrier and Wei, arXiv:cond-mat/0403409), while its gaps are usually too narrow, and its spin splittings have had only one test against measurement (Sakano et al., arXiv:1205.3005)."}, "notes": ["The bands, and so the gap, were made self-consistent with spin–orbit coupling, with no atom moved.", "The crystal has an inversion, which with time reversal keeps every level twofold, so no band's spins are split.", "Coordinates of k are in the reciprocal axes of the conventional cell."], "caution": "The crystal's structure or ground state is in some doubt; see the notes after the results.", "structure": {"cell": {"a": 13.886, "b": 4.037, "c": 8.025, "beta": 106.34}, "sites": [["Rb", "4i", 0.1371, 0, 0.0619], ["Pt", "4i", 0.4925, 0, 0.7197], ["Ac", "4i", 0.1508, 0, 0.5856], ["O", "4i", 0.0073, 0, 0.3124], ["O", "4i", 0.3365, 0, 0.6328], ["O", "4i", 0.3529, 0, 0.217]], "relaxed_in": "r²SCAN", "starting_structure": "a calculated one from the Alexandria database"}, "values": {"r²SCAN_gap_without_the_coupling_eV": 0.73, "r²SCAN_gap_with_the_coupling_eV": 0.8, "valence_top_at": "zone-boundary point k = (0.5, 0.5, 0)", "conduction_bottom_at": "zone-boundary point k = (1, 0, 0)", "valence_spin_splitting_meV": 0, "valence_spin_splitting_coefficient_α_eV_Å": 0, "conduction_spin_splitting_meV": 0, "conduction_spin_splitting_coefficient_α_eV_Å": 0}, "ground_state": {"method": "r²SCAN", "program": "dft", "energy_above_hull_meV_per_atom": 26, "magnetic_order": "none"}, "notes_on_the_results": {"notes": ["Without the coupling, neither edge is a threefold level that lies clear of the other bands, so no split-off energy is given.", "The remaining notes are on the crystal's structure and ground state.", "In our tests on compounds of Rh, Ir, Pd, Pt or Au with oxygen or a halogen, so narrow a gap in r²SCAN was typically 45 to 65% narrower than HSE06's, which may itself be too wide."]}, "run_times": {"this_property": ["r²SCAN+SOC single point with band energies (12 atoms, 80 k-points, with a search for the band edges over many further k-points): 10 min on 16 vCPUs (Intel Xeon)."]}}